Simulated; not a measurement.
{"formula": "Ca2ZnN2", "space_group": "I4/mmm", "property": "point defect", "of": {"defect": "interstitial Ca"}, "method": {"name": "r²SCAN supercell at one k-point, searched from several starting structures in PBEsol, relaxed in VASP, given its energies by single points in our DFT code, corrected for its size, and set against HSE06's band edges", "program": "VASP 6.6.1 for the supercells' structures, with our DFT code for their energies, our DFT code for the band edges and the permittivity, our DFT code for the search for higher spins, and pydefect 0.10.1 for the correction", "known_error": "This sort of defect wasn't checked systematically, but donors' levels deeper than 0.1 eV were 0.4 eV from measured ones on average, and anion vacancies' 0.6 eV; formation energies were 0.5 eV off for Schottky and Frenkel pairs, nearly all in halides, and a like calculation of neutral oxygen vacancies was 0.8 eV off. All those tests but the oxygen vacancies' had VASP's energies for the supercells, and not our DFT code's. For those energies the cells weren't relaxed again in our DFT code, which would usually change the energies only slightly. A capture's relaxation and emission peak are more sensitive to that."}, "notes": ["Charges from +2 to 0 were calculated, in a supercell of 60 atoms whose images lie 10.1 Å apart. There, at one mean-value k-point, away from Γ, VASP relaxed seven defect structures with PBEsol, and then, with r²SCAN, the best at each charge that the defect held. A relaxation stops, often at its first step in the second functional, once it is predicted to gain under 4 meV more in the first or 8 meV in the second, and that gain is counted. One that runs out of steps may have up to 50 meV left. The size correction (after Kumagai and Oba) uses a static permittivity of 14.0 to 14.1 by axis.", "N₂ is taken as no richer than at 1000 K and 1 bar, and all else is at 0 K."], "caution": "Some of these results are doubtful; see the notes after them.", "structure": {"cell": {"a": 3.571, "c": 12.503}, "sites": [["Ca", "4e", 0, 0, 0.3369], ["Zn", "2a", 0, 0, 0], ["N", "4e", 0, 0, 0.1456]], "relaxed_in": "r²SCAN", "starting_structure": "a measured one from the Crystallography Open Database"}, "values": {"host_band_gap_eV": 1.65, "stable_charges": [2, 1, 0], "further_charges_may_be_stable": true, "transition_levels": [{"charges": "+2/+1", "above_valence_band_eV": 0.71, "below_conduction_band_eV": 0.94}, {"charges": "+1/0", "above_valence_band_eV": 1.35, "below_conduction_band_eV": 0.3, "kind": "probably a shallow donor"}], "formation_energy_with_fermi_level_at_valence_band_top_eV": {"+2": 1.6, "+1": 2.31, "0": 3.65}, "formation_energy_with_fermi_level_in_mid_gap_eV": 3.13, "growth_for_these_energies": {"favours_the_defect": "most", "chemical_potentials_from_elements_at_0_K_eV": {"Ca": -0.61}, "in_equilibrium_with": ["solid Ca₂N from the Materials Project", "solid CaZn₅ from the Materials Project"]}, "opposite_growth": {"chemical_potentials_from_elements_at_0_K_eV": {"Ca": -1.08}, "in_equilibrium_with": ["N₂ gas at 1000 K and 1 bar", "solid Ca₄Zn₅₁ from the Materials Project"], "adds_to_formation_energy_eV": 0.46}, "unpaired_electrons": {"+2": 0, "+1": 1, "0": 2}, "capture_of_a_carrier": {"charge_before": 2, "captures": "electron", "zero_phonon_line_eV": 0.94, "relaxation_energy_eV": 0.37, "mean_phonon_energy_meV": 39, "huang_rhys_factor": 9.7, "classical_barrier_to_nonradiative_capture_eV": 0.22, "emission_peak_if_radiative_eV": 0.57, "emission_width_at_300_K_eV": 0.35}}, "ground_state": {"method": "r²SCAN", "program": "our DFT code", "energy_above_hull_meV_per_atom": 0, "magnetic_order": "none"}, "notes_on_the_results": {"notes": ["Aligned by the mean electrostatic potential, HSE06's valence-band top lies 0.48 eV below r²SCAN's, and its conduction-band bottom 0.15 eV above r²SCAN's, whose gap is 1.01 eV with the supercell's settings. Unless it is said below, a deep level stays put while those edges move, so its depth changes by that edge's shift.", "The formation energies and levels are from single points in our DFT code with r²SCAN, at the same k-point, on the structures that VASP relaxed: the perfect cell's and the defect's at charges of +2, +1 and 0. The elements' energies are our DFT code's too, as the chemical potentials are. The structures, the spins, the orbitals that decide which states count and the relaxation that follows a capture are VASP's. So are r²SCAN's own gap and band edges above.", "At a charge of 0 the electron has a wide orbital made of the band's own states, so that electron's energy is counted from the conduction-band bottom, and moves with it from r²SCAN to HSE06.", "At a charge of +2, it has 4 N at 2.47 Å, 2 Zn at 2.54 Å and 2 Ca at 2.70 Å. At a charge of +1, with one unpaired electron, it has 4 N at 2.32 to 2.71 Å, 2 Zn at 2.53 to 2.63 Å and 2 Ca at 2.65 Å, and one Zn atom has moved 0.9 Å away from it. At a charge of 0, with two unpaired electrons and 44% of the atoms' spin on two Zn and four N, it has 4 N at 2.45 Å, 2 Zn at 2.59 to 2.62 Å and 2 Ca at 2.66 Å, and 2 Zn atoms have moved 0.7 Å away from it.", "From its element at 0 K, whatever else that would form, it costs 0.61 eV less.", "Where a closed shell's last filled and first empty orbitals lay close in energy and were at least partly localised, our DFT code relaxed it in r²SCAN both without spin and as a triplet. For the charge of 0, where they lay 0.41 eV apart, the triplet was then relaxed in VASP too, and there it lies 0.17 eV lower than the closed shell once the spread carriers have moved with the band edges (0.01 eV lower before), and so takes its place. No state with opposed spins and no net moment was sought.", "At a charge of +2 the defect can capture an electron from the conduction-band bottom, which frees 0.94 eV. The atoms then move, by 3.8 amu^½ Å in mass-weighted distance, and give 0.37 eV to phonons, so the emission peaks at 0.57 eV. Of that relaxation, 0.17 eV is the correction for the cell's size, mostly for the ions' polarisation beyond it. The motion and its forces are only those within the cell. By the forces that set off that motion, the phonons' mean energy is 39 meV, and so the Huang–Rhys factor is 9.7. That makes the band 0.28 eV wide at half its height in the cold, and 0.35 eV at 300 K. The two states' parabolas cross 0.22 eV up, which is the classical barrier to capture without light. Any error in HSE06's gap passes into these energies. Stiff modes rule the phonons' mean energy, so the Huang–Rhys factor is a lower bound. In our tests in GaN, this method's emission peaks were 0.15 to 0.9 eV too low.", "No run was made at a negative charge, since the search stops where PBEsol shows no level of the defect's own for more electrons, so such a state isn't ruled out.", "The level (+1/0) is probably shallow, since nearly all of its depth is the correction for the cell's size. Each charge's spin was chosen at a k-point that splits degenerate levels, and in PBEsol unless another came close there or a triplet was run as above, so a higher one may be the true one. Only its likeliest places were calculated, so a lower one may have been missed. Only the nearest neighbours are listed, so longer bonds may be left out.", "The remaining notes are on the crystal's structure and ground state.", "At its size, the gap in r²SCAN is typically 20 to 40% too narrow, by our tests, and can be under half the real one."]}, "run_times": {"this_property": ["Our DFT code, r²SCAN single point, 5 runs: from 5 s (5 atoms, 147 k-points) to 43 s (61 atoms, 1 k-point, spin-polarised, charged cell) on 4 vCPUs, summing to 2.3 min.", "Our DFT code, HSE06 single point with band energies (5 atoms, 243 k-points, bands at 4 k-points): 34 s on 16 vCPUs (AMD EPYC).", "Our DFT code, r²SCAN single point with band energies (5 atoms, 243 k-points, bands at 4 k-points): 5 s on 4 vCPUs (AMD EPYC).", "Our DFT code, r²SCAN DFPT Γ-point phonons, permittivity and Born charges with their ground state (5 atoms, 288 k-points, further k-points of its own for the field's response): 30 s on 4 vCPUs (Intel Xeon 6975P-C).", "pydefect, finite-size charge corrections, 9 runs: 2 to 3 s each on 4 vCPUs (Intel Xeon), summing to 20 s.", "Our DFT code, r²SCAN relaxation of a supercell's atoms, to compare its spins, 2 runs (61 atoms, 1 k-point): 49 s (2 steps) and 11 min (spin-polarised, 7 steps) on 4 vCPUs (Intel Xeon).", "Its runs, timed or not, include those on the perfect crystal, and any on an element, but not those behind its hull of competing phases."]}}